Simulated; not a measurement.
{"formula": "LaCo", "space_group": "P6_3/mmc", "property": "magnetic moments under pressure", "method": {"name": "r²SCAN, from cells of slightly less and more volume with the shape and atoms relaxed, at 0 K", "program": "dft", "known_error": "In our tests of r²SCAN on three strongly magnetic metals, the net moment's fall with pressure was within 12% of the measured one in two of them, but three times too small in YFe₂, and in 29 crystals whose d ln m/d ln V was 1 or more, another meta-GGA found no magnetic order in half, and typically differed by a factor of two in the rest."}, "notes": ["The remaining notes are on the crystal's structure and ground state.", "A non-collinear magnetic order, of which none was calculated, may be lower.", "r²SCAN can give a metal moments that are too large, or that the real one lacks, and can choose the wrong order."], "caution": "The crystal's structure or ground state is in some doubt; see the notes after the results.", "structure": {"cell": {"a": 4.834, "c": 4.625}, "sites": [["La", "2c", "1/3", "2/3", 0.25], ["Co", "2a", 0, 0, 0]], "relaxed_in": "r²SCAN", "starting_structure": "a calculated one from the Alexandria database"}, "values": {"log_moment_slope_with_log_volume": 1.46, "hydrostatic_bulk_modulus_GPa": 57.7}, "ground_state": {"method": "r²SCAN", "program": "dft", "energy_above_hull_meV_per_atom": 0, "magnetic_order": "antiferromagnetic"}, "notes_on_the_results": {"notes": ["With 2% less and more volume (steps of 0.02 in ln V), and the shape and atoms relaxed, in the same magnetic order, the pressure changes by +1.20 and −1.11 GPa, which is a bulk modulus of 57.7 GPa. Each 1% of volume changes a by 0.35% and c by 0.30%.", "The integral of the spin density's size, which is 1.00 μB per atom, changes by −2.94% when squeezed and by +2.91% when stretched, so d ln m/d ln V is 1.46.", "The remaining notes are on the crystal's structure and ground state.", "In its magnetic order, a distortion strains the crystal by up to 0.6%, which is averaged out in the structure that is given."]}, "run_times": {"this_property": ["r²SCAN relaxation in a fixed cell, 6 runs (8 atoms, 450 k-points, spin-polarised): from 14 s (2 steps) to 32 s (3 steps) on 16 vCPUs (AMD EPYC), summing to 2.0 min."]}}